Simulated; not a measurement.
{"formula": "Rb6InBi3", "space_group": "P2_1/m", "property": "Bader charges", "method": {"name": "r²SCAN+rVV10, with Bader's analysis of the density", "program": "our DFT code", "known_error": "In our tests on over 100 crystals, our DFT code's and VASP's mean charges of an element differed by 0.01 e in the median, and by about 0.3 e at most, in perchlorates, where our DFT code's match a calculation with all the electrons."}, "notes": ["Sites are numbered by element in the order of the structure's list, and are given only where an element's atoms differ by 0.05 e or more.", "A Bader charge is not an oxidation state: in a salt it's usually smaller, and in an alloy it also counts how the atoms share the space.", "Our own script averages the atoms' charges, and gives any maximum of the density on a bond between two like atoms of a non-metal or metalloid to those atoms.", "The values leave out spin–orbit coupling.", "The remaining notes are on the crystal's structure and ground state.", "The ground state's two gaps alone don't show whether spin–orbit coupling has inverted the bands.", "Without spin–orbit coupling, the gap in r²SCAN+rVV10 of a compound of Pb, Bi or Po can be far wider than the real one, as it is in PbTe and Bi₂Te₃.", "With spin–orbit coupling a gap in r²SCAN+rVV10 is usually too narrow, unless the bands are inverted, so it needn't be nearer the real one than the gap without."], "values": {"mean_charges_e": {"Rb": 0.7, "In": 0.11, "Bi": -1.44}, "charges_of_unlike_sites_e": {"Rb1": 0.73, "Rb2": 0.73, "Rb3": 0.67, "Rb4": 0.7, "Rb5": 0.69, "Rb6": 0.69, "Bi1": -1.4, "Bi2": -1.48, "Bi3": -1.44}, "mean_basin_volumes_Å3": {"Rb": 33.2, "In": 35.1, "Bi": 66.6}}, "structure": {"cell": {"a": 10.939, "b": 6.349, "c": 12.734, "beta": 100.92}, "sites": [["Rb", "2e", 0.0351, 0.25, 0.0765], ["Rb", "2e", 0.0546, 0.25, 0.4569], ["Rb", "2e", 0.3672, 0.25, 0.9823], ["Rb", "2e", 0.3763, 0.25, 0.3273], ["Rb", "2e", 0.4143, 0.25, 0.6332], ["Rb", "2e", 0.7427, 0.25, 0.2147], ["In", "2e", 0.8235, 0.25, 0.7203], ["Bi", "2e", 0.0858, 0.25, 0.7763], ["Bi", "2e", 0.6692, 0.25, 0.8819], ["Bi", "2e", 0.7094, 0.25, 0.4999]], "relaxed_in": "r²SCAN+rVV10", "starting_structure": "a guess, made by putting other elements into another crystal's structure, and relaxing or resizing it with learned potentials"}, "ground_state": {"method": "r²SCAN+rVV10", "program": "our DFT code", "energy_above_hull_meV_per_atom": 0, "magnetic_order": "none"}, "run_times": {"this_property": ["Our DFT code, r²SCAN+rVV10 single point with Bader charges (20 atoms, 50 k-points): 50 s on 16 vCPUs (Intel Xeon)."]}}